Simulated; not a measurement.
{"formula": "TiSn2O4", "space_group": "P4_2/mbc", "property": "point defect", "of": {"defect": "Nb on Ti's site"}, "method": {"name": "HSE06 supercell at one k-point, with the atoms held where r²SCAN left them after a search in PBEsol, and corrected for its size", "program": "VASP 6.6.1, with our DFT code for the band gap and the permittivities, and pydefect 0.10.1 for the correction", "known_error": "Twenty donors' levels were 0.13 eV from measured ones on average, but the eight deeper than 0.1 eV were 0.3 off and the worst 1.2."}, "notes": ["Charges from +1 to −1 were calculated, in a supercell of 56 atoms whose images lie 10.4 Å apart. There, at one mean-value k-point, away from Γ, VASP relaxed eight defect structures with PBEsol, and then, with r²SCAN, the best at each charge that the defect held. A relaxation stops, often at its first step in the second functional, once it is predicted to gain under 4 meV more in the first or 8 meV in the second, and that gain is counted. One that runs out of steps may have up to 50 meV left. The size correction (after Kumagai and Oba) uses a static permittivity of 22 to over 200 by axis.", "VASP then ran HSE06 on four of the defect's structures and on the perfect cell, with the atoms held. Those are the states that were stable in r²SCAN or might become so, and the hybrid hasn't tested any other charge. The valence-band top is the perfect cell's highest level, moved by r²SCAN's step from its k-point to the true top, and the gap of 2.0 eV is HSE06's by our DFT code. These values leave out spin–orbit coupling, which hardly changes the ground state's gap.", "Where Nb has a partly filled d or f shell, its levels are less sure, since its structures and spins are r²SCAN's, and a hybrid too can misplace such a shell.", "Only the nearest neighbours are listed, so longer bonds may be left out.", "The remaining notes are on the crystal's structure and ground state.", "The gap in r²SCAN is typically 20 to 30% too narrow, by our tests."], "caution": "Some of these results are doubtful; see the notes after them.", "structure": {"cell": {"a": 8.535, "c": 5.922}, "sites": [["Ti", "4d", 0, 0.5, 0.25], ["Sn", "8h", 0.148, 0.1633, 0], ["O", "8g", 0.3366, 0.8366, 0.25], ["O", "8h", 0.0979, 0.6191, 0]], "relaxed_in": "r²SCAN", "starting_structure": "a calculated one from the Materials Project"}, "values": {"host_band_gap_eV": 1.96, "stable_charges": [1, 0, -1], "transition_levels": [{"charges": "+1/0", "above_valence_band_eV": 1.31, "below_conduction_band_eV": 0.64}, {"charges": "0/-1", "above_valence_band_eV": 1.8, "below_conduction_band_eV": 0.16}]}, "ground_state": {"method": "r²SCAN", "program": "our DFT code", "energy_above_hull_meV_per_atom": 23, "magnetic_order": "none"}, "notes_on_the_results": {"notes": ["As the Fermi level rises through the gap, the defect's charge goes from +1 to 0, then −1. (+1/0) lies 1.31 eV above the valence-band top and 0.64 eV below the conduction-band bottom. (0/−1) lies 1.80 eV above the valence-band top and 0.16 eV below the conduction-band bottom.", "Counting from the valence-band top, the study from r²SCAN's energies, in the same gap, has (+1/0) at 1.35 eV; (0/−1) at 1.62 eV.", "At a charge of +1, it has 6 O at 2.01 Å, where Ti had 6 O at 1.98 Å. At a charge of 0, with one unpaired electron and 66% of the atoms' spin on one Ti, it has 6 O at 2.01 to 2.07 Å, where Ti had 6 O at 1.98 Å. At a charge of −1, it has 6 O at 2.02 to 2.14 Å, where Ti had 6 O at 1.98 Å.", "In the study in r²SCAN, the last electron at a charge of −1 is bound hardly more deeply, if at all, than one that traps itself in the perfect crystal, which gains 0.31 eV with its self-interaction avoided. So it may belong or pass to the host, and that charge may not be stable."]}, "run_times": {"this_property": ["Our DFT code, r²SCAN single point (28 atoms, 24 k-points): 16 s on 4 vCPUs (Intel Xeon 6975P-C).", "Our DFT code, HSE06 single point with band energies (28 atoms, 54 k-points, bands at 1 k-point): 4.2 min on 16 vCPUs (AMD EPYC).", "Our DFT code, r²SCAN single point with band energies (28 atoms, 54 k-points, bands at 4 k-points): 20 s on 4 vCPUs (AMD EPYC).", "Our DFT code, r²SCAN DFPT Γ-point phonons, permittivity and Born charges with their ground state (28 atoms, 54 k-points, further k-points of its own for the field's response): 3.7 min on 16 vCPUs (AMD EPYC).", "Our DFT code, r²SCAN DFPT Γ-point phonons with their ground state (28 atoms, 192 k-points): 12 min on 16 vCPUs (Intel Xeon).", "pydefect, finite-size charge corrections, 14 runs: 2 to 3 s each on 4 vCPUs (AMD EPYC), summing to 34 s.", "Its runs, timed or not, include those on the perfect crystal, and the semilocal search for the defect's structures."]}}